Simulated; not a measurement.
{"formula": "TlGaTeO6", "space_group": "P-31c", "property": "band gap", "method": {"name": "HSE06, without phonons or spin–orbit coupling, but for the values that name the coupling", "program": "dft", "known_error": "In our tests on 31 oxides and halides of Zn, Cd, Ga, In, Ge, Sn or Sb, HSE06's gap was nearly always narrower than the measured one, by 0.55 eV on average."}, "notes": ["The change that spin–orbit coupling makes to the gap is from HSE06 made self-consistent with it."], "values": {"band_gap_eV": 2.12, "gap_type": "indirect", "valence_top_at": "M", "conduction_bottom_at": "Γ", "least_direct_gap_eV": 2.17, "least_direct_gap_at": "Γ", "band_gap_with_spin_orbit_eV": 2.13, "least_direct_gap_with_spin_orbit_eV": 2.17}, "structure": {"cell": {"a": 5.138, "c": 9.457}, "sites": [["Tl", "2b", 0, 0, 0], ["Ga", "2c", "1/3", "2/3", 0.25], ["Te", "2d", "2/3", "1/3", 0.25], ["O", "12i", 0.0068, 0.3683, 0.6379]], "relaxed_in": "r²SCAN", "starting_structure": "a calculated one from the Alexandria database"}, "ground_state": {"method": "r²SCAN", "program": "dft", "energy_above_hull_meV_per_atom": 3, "band_gap_eV": 1.08, "band_gap_with_spin_orbit_eV": 1.09, "magnetic_order": "none"}, "run_times": {"this_property": ["HSE06 single point with band energies, 2 runs (18 atoms): 28 s (75 k-points, bands at 4 k-points) and 31 s (32 k-points, bands at 1 k-point) on 16 vCPUs.", "HSE06+SOC single point with band energies (18 atoms, 32 k-points, bands at 1 k-point): 2.5 min on 32 vCPUs (Intel Xeon).", "Together these used 96 vCPU-minutes."]}}